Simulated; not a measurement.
{"formula": "Ba2ZnSbSe5", "space_group": "Cmc2_1", "property": "relaxed structure and formation energy", "method": {"name": "r²SCAN+rVV10", "program": "dft"}, "notes": ["A learned potential took the relaxation's first steps, and DFT finished it. No distortion of lower symmetry was looked for, except any that an order of spins or orbitals brings, so the crystal may be unstable against one.", "The values with spin–orbit coupling rest on a further run, with no atom moved. All the others leave it out.", "The hull is built from a list of measured and predicted phases of these elements, in the same method. Most of those were relaxed by a learned potential and then loosely by DFT, which in a few left the potential's cell as it was.", "The states at the Fermi level are averaged over about 0.1 eV.", "A label such as Ba1 counts that element's sites, in the structure's order.", "The formation energy is relative to bcc Ba, hcp Zn, rhombohedral Sb and trigonal Se.", "Our list of phases has no other structure of this formula, so none was compared."], "values": {"formation_energy_eV_per_atom": -1.306, "energy_above_hull_meV_per_atom": 68, "cohesive_energy_eV_per_atom": 3.8, "band_gap_eV": 0.0, "states_at_fermi_level_per_eV_per_atom": 0.36, "unenhanced_sommerfeld_coefficient_mJ_per_K2_per_mol_of_atoms": 0.85, "density_g_per_cm3": 5.55, "volume_Å3_per_atom": 28.48, "magnetic_order": "none", "formation_energy_with_spin_orbit_eV_per_atom": -1.303, "band_gap_with_spin_orbit_eV": 0.0, "states_at_fermi_level_with_spin_orbit_per_eV_per_atom": 0.38, "dimensions_of_bonding": 3, "is_polar": true, "nearest_neighbours_Å": {"Zn–Se": 2.38, "Sb–Se": 2.66, "Ba–Se": 3.17}, "neighbours": {"Ba1": "8 Se at 3.17 to 3.76 Å", "Ba2": "8 Se at 3.18 to 3.53 Å", "Zn": "4 Se (1 at 2.38, 2 at 2.48 and 1 at 2.68 Å) [ZnSe₄ tetrahedron, uneven bonds, angles 100 to 118°]", "Sb": "6 Se at 2.66 to 2.88 Å [SbSe₆ octahedron, angles 82 to 99°]", "Se1": "2 Zn at 2.48 Å (118° apart), 1 Sb at 2.88 Å and 2 Ba at 3.53 and 3.76 Å", "Se2": "2 Sb at 2.81 Å (99° apart) and 3 Ba (1 at 3.27 and 2 at 3.35 Å)", "Se3": "1 Zn at 2.68 Å, 2 Sb at 2.85 Å and 3 Ba (1 at 3.47 and 2 at 3.60 Å)", "Se4": "1 Sb at 2.66 Å and 4 Ba at 3.29 Å", "Se5": "1 Zn at 2.38 Å and 4 Ba (2 at 3.17 and 2 at 3.18 Å)"}, "shortest_distances_of_other_pairs_Å": {"Zn–Sb": 3.7, "Ba–Zn": 3.92}, "lowest_mixture_of_other_formulas": [{"formula": "Ba3Sb2Se7", "space_group": "C2/c", "share_of_atoms": 0.667, "formation_energy_eV_per_atom": -1.381, "structure_is_from": "the Materials Project"}, {"formula": "ZnSe", "space_group": "F-43m", "share_of_atoms": 0.167, "formation_energy_eV_per_atom": -0.828, "structure_is_from": "the Materials Project"}, {"formula": "Ba2ZnSe3", "space_group": "Pnma", "share_of_atoms": 0.167, "formation_energy_eV_per_atom": -1.89, "structure_is_from": "the Materials Project"}], "energy_above_that_mixture_meV_per_atom": 68}, "structure": {"cell": {"a": 4.264, "b": 18.954, "c": 12.689}, "sites": [["Ba", "4a", 0, 0.107, 0], ["Ba", "4a", 0, 0.1237, 0.3844], ["Zn", "4a", 0, 0.435, 0.2482], ["Sb", "4a", 0, 0.2158, 0.6703], ["Se", "4a", 0, 0.0645, 0.648], ["Se", "4a", 0, 0.2786, 0.0265], ["Se", "4a", 0, 0.3014, 0.3172], ["Se", "4a", 0, 0.3554, 0.6898], ["Se", "4a", 0, 0.5003, 0.4086]], "relaxed_in": "r²SCAN+rVV10", "before_relaxation": {"source": "a calculated one from the Alexandria database", "space_group": "Cmc2_1", "cell": {"a": 4.314, "b": 19.415, "c": 12.863}, "sites": [["Ba", "4a", 0, 0.1074, 0], ["Ba", "4a", 0, 0.1224, 0.3833], ["Zn", "4a", 0, 0.4306, 0.2476], ["Sb", "4a", 0, 0.2177, 0.6681], ["Se", "4a", 0, 0.0696, 0.6465], ["Se", "4a", 0, 0.2765, 0.0236], ["Se", "4a", 0, 0.299, 0.315], ["Se", "4a", 0, 0.3563, 0.6891], ["Se", "4a", 0, 0.4985, 0.4055]]}}, "notes_on_the_results": {"notes": ["Through its 8 Se, Ba1 shares faces with 3 Ba, edges with 3 Ba, 2 Zn and 3 Sb, and corners with 4 Ba, 2 Zn and 3 Sb. Through its 8 Se, Ba2 shares faces with 3 Ba and 1 Sb, edges with 3 Ba and 2 Sb, and corners with 4 Ba, 5 Zn and 2 Sb. Through its 4 Se, Zn shares edges with 2 Ba and 2 Sb, and corners with 7 Ba and 2 Zn (Zn–Se–Zn 118°). Through its 6 Se, Sb shares a face with 1 Ba, edges with 5 Ba, 2 Zn and 2 Sb, and corners with 5 Ba.", "No lower state came from starting with parallel spins."], "on_the_method": {"known_error": "On compounds with a large volume per atom in our tests, it missed measured formation enthalpies by 0.06 eV per atom and volumes by 1.7% on average. Its competing phases and elements may have used any of our builds. Put on one zero, their energies agreed within 0.13 meV per atom in nine of ten, but about one magnetic run in fifty ended in another state."}}, "run_times": {"relaxation_and_ground_state": ["The learned potential PET-MAD, first guess at the structure, which DFT may not use (18 atoms): 7 s on 4 vCPUs (AMD EPYC).", "r²SCAN+rVV10 single point (18 atoms, 20 k-points, spin-polarised): 46 s on 4 vCPUs (Intel Xeon).", "r²SCAN+rVV10 single point, 4 runs (18 atoms): from 13 s (81 k-points, light settings) to 36 s (180 k-points) on 16 vCPUs (Intel Xeon), summing to 96 s.", "r²SCAN+rVV10 relaxation (18 atoms, 80 k-points, 8 steps): 59 s on 16 vCPUs (Intel Xeon).", "r²SCAN+rVV10 single point with band energies (18 atoms, 120 k-points, bands at 118 k-points): 31 s on 16 vCPUs (AMD EPYC).", "r²SCAN+rVV10 single point with density of states (18 atoms, 60 k-points, 480-point k-mesh for the density of states): 43 s on 16 vCPUs (Intel Xeon).", "r²SCAN+rVV10+SOC single point with density of states (18 atoms, 60 k-points, 480-point k-mesh for the density of states): 4.2 min on 16 vCPUs (Intel Xeon).", "Together these used 2.2 vCPU-hours."]}}